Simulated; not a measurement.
{"series": "The ions of TaX2, in the gas", "what_changes": "the ligand X", "about": "These values are gathered from the members' own records, and the series may have further members that aren't given here. A pair of members is compared in the methods that have both. The methods disagree on it if two put it in opposite orders, each by more than any stated margin, and it's otherwise too close to tell if one is within that margin. Signs are counted likewise. A percentage is null where the mean size is within the margin. Agreement between methods doesn't show that they're right.", "quantities": [{"quantity": "the vertical ionisation energy, in eV", "methods_and_checks": ["Single points in PySCF, in a triple-zeta basis with diffuse functions (quadruple zeta for CCSD(T)), on ωB97X-D3(BJ) structures, with a shared spin–orbit shift and, unless the value is vertical, zero-point energy. A member may never have been made. The check that follows covers only the members that are marked as within it. On 24 measured vertical ionisation energies of transition metals' compounds (d⁰ and d¹⁰ halides and oxides, metallocenes and two carbonyls), ωB97M-V is off by a mean of 0.22 eV (2.3%), which passes the limit of 5% that was set beforehand, as do its trends."], "members": [{"member": "TaH2 (X = H)", "note": "The doublet of TaH2 lies too close to its quartet to be sure of its spin.", "ωB97M-V": 7.46, "PBE0-D3(BJ)": 7.56, "r²SCAN-D4": 7.59, "B2GP-PLYP-D3(BJ)": 7.4, "CCSD(T)": 7.44}, {"member": "TaMe2 (X = Me)", "note": "In the reference determinant of CCSD(T), TaMe2 is a mixture of spins (⟨S²⟩ is 1.10, against 0.75 for a pure doublet), which makes CCSD(T) and B2GP-PLYP-D3(BJ) less sure.", "ωB97M-V": 6.8, "PBE0-D3(BJ)": 6.62, "r²SCAN-D4": 6.66, "B2GP-PLYP-D3(BJ)": 6.67, "CCSD(T)": 6.79}, {"member": "TaF2 (X = F)", "note": "The methods disagree on the spin of TaF2: the doublet is lower in ωB97M-V, by up to 0.05 eV. The relaxed TaF2 is taken as the quartet in every method.", "ωB97M-V": 8.45, "PBE0-D3(BJ)": 8.6, "r²SCAN-D4": 8.54, "B2GP-PLYP-D3(BJ)": 8.41, "CCSD(T)": 8.46}, {"member": "TaCl2 (X = Cl)", "note": "The methods disagree on the spin of TaCl2: the doublet is lower in ωB97M-V, by up to 0.03 eV. The relaxed TaCl2 is taken as the quartet in every method.", "ωB97M-V": 8.09, "PBE0-D3(BJ)": 8.14, "r²SCAN-D4": 8.08, "B2GP-PLYP-D3(BJ)": 8.01, "CCSD(T)": 8.09}, {"member": "TaBr2 (X = Br)", "note": "The doublet of TaBr2 lies too close to its quartet to be sure of its spin.", "ωB97M-V": 7.91, "PBE0-D3(BJ)": 7.91, "r²SCAN-D4": 7.85, "B2GP-PLYP-D3(BJ)": 7.78, "CCSD(T)": 7.88}, {"member": "TaI2 (X = I)", "note": "The doublet of TaI2 lies too close to its quartet to be sure of its spin.", "ωB97M-V": 7.62, "PBE0-D3(BJ)": 7.55, "r²SCAN-D4": 7.47, "B2GP-PLYP-D3(BJ)": 7.4, "CCSD(T)": 7.49}, {"member": "Ta(NH2)2 (X = NH2, amido)", "ωB97M-V": 6.67, "PBE0-D3(BJ)": 6.42, "r²SCAN-D4": 6.39, "B2GP-PLYP-D3(BJ)": 6.54, "CCSD(T)": 6.65}, {"member": "Ta(NMe2)2 (X = NMe2, dimethylamido)", "ωB97M-V": 5.95, "PBE0-D3(BJ)": 5.63, "r²SCAN-D4": 5.47, "B2GP-PLYP-D3(BJ)": 5.78, "CCSD(T)": 5.91}, {"member": "Ta(NEtMe)2 (X = NEtMe, ethylmethylamido)", "ωB97M-V": 5.82, "PBE0-D3(BJ)": 5.52, "r²SCAN-D4": 5.47, "B2GP-PLYP-D3(BJ)": 5.65}, {"member": "Ta(NEt2)2 (X = NEt2, diethylamido)", "ωB97M-V": 5.71, "PBE0-D3(BJ)": 5.42, "r²SCAN-D4": 5.37, "B2GP-PLYP-D3(BJ)": 5.54}, {"member": "Ta(OH)2 (X = OH, hydroxo)", "note": "The methods disagree on the spin of Ta(OH)2: the quartet is lower in PBE0-D3(BJ), by up to 0.06 eV. The relaxed Ta(OH)2 is taken as the doublet in every method. In the reference determinant of B2GP-PLYP-D3(BJ), Ta(OH)2 is a mixture of spins (⟨S²⟩ is 1.27, against 0.75 for a pure doublet), which makes B2GP-PLYP-D3(BJ) less sure.", "ωB97M-V": 7.32, "PBE0-D3(BJ)": 7.09, "r²SCAN-D4": 7.11, "B2GP-PLYP-D3(BJ)": 7.09, "CCSD(T)": 7.2}, {"member": "Ta(OMe)2 (X = OMe, methoxo)", "note": "The methods disagree on the spin of Ta(OMe)2: the quartet is lower in PBE0-D3(BJ), by up to 0.07 eV. The relaxed Ta(OMe)2 is taken as the doublet in every method.", "ωB97M-V": 6.95, "PBE0-D3(BJ)": 6.6, "r²SCAN-D4": 6.66, "B2GP-PLYP-D3(BJ)": 6.73, "CCSD(T)": 6.82}, {"member": "Ta(OEt)2 (X = OEt, ethoxo)", "note": "The methods disagree on the spin of Ta(OEt)2: the quartet is lower in PBE0-D3(BJ), by up to 0.06 eV. The relaxed Ta(OEt)2 is taken as the doublet in every method.", "ωB97M-V": 6.85, "PBE0-D3(BJ)": 6.48, "r²SCAN-D4": 6.54, "B2GP-PLYP-D3(BJ)": 6.62, "CCSD(T)": 6.72}, {"member": "Ta(SH)2 (X = SH, sulfanyl)", "note": "The methods disagree on the spin of Ta(SH)2: the quartet is lower in PBE0-D3(BJ), by up to 0.07 eV. The relaxed Ta(SH)2 is taken as the doublet in every method. In the reference determinant of B2GP-PLYP-D3(BJ), Ta(SH)2 is a mixture of spins (⟨S²⟩ is 1.29, against 0.75 for a pure doublet), which makes B2GP-PLYP-D3(BJ) less sure.", "ωB97M-V": 7.58, "PBE0-D3(BJ)": 7.35, "r²SCAN-D4": 7.35, "B2GP-PLYP-D3(BJ)": 7.37, "CCSD(T)": 7.51}], "agreement": {"margin": 0.05, "all methods": {"on_each_member's_sign": {"agree": 14, "disagree": 0}, "on_each_pair's_order": {"agree": 85, "disagree": 2, "too_close_to_tell": 4}}, "PBE0-D3(BJ) against ωB97M-V": {"on_each_member's_sign": {"agree": 14, "disagree": 0}, "on_each_pair's_order": {"agree": 86, "disagree": 1, "too_close_to_tell": 4}, "mean_difference": -0.164, "mean_absolute_difference_as_percent_of_the_mean_size": 2.9, "mean_absolute_difference_in_changes_between_members_as_percent_of_their_mean_size": 20.3}, "r²SCAN-D4 against ωB97M-V": {"on_each_member's_sign": {"agree": 14, "disagree": 0}, "on_each_pair's_order": {"agree": 85, "disagree": 2, "too_close_to_tell": 4}, "mean_difference": -0.188, "mean_absolute_difference_as_percent_of_the_mean_size": 3.1, "mean_absolute_difference_in_changes_between_members_as_percent_of_their_mean_size": 20.5}, "B2GP-PLYP-D3(BJ) against ωB97M-V": {"on_each_member's_sign": {"agree": 14, "disagree": 0}, "on_each_pair's_order": {"agree": 87, "disagree": 0, "too_close_to_tell": 4}, "mean_difference": -0.156, "mean_absolute_difference_as_percent_of_the_mean_size": 2.2, "mean_absolute_difference_in_changes_between_members_as_percent_of_their_mean_size": 7.4}, "CCSD(T) against ωB97M-V": {"on_each_member's_sign": {"agree": 12, "disagree": 0}, "on_each_pair's_order": {"agree": 62, "disagree": 0, "too_close_to_tell": 4}, "mean_difference": -0.0575, "mean_absolute_difference_as_percent_of_the_mean_size": 0.8, "mean_absolute_difference_in_changes_between_members_as_percent_of_their_mean_size": 7.8}}}, {"quantity": "the adiabatic ionisation energy, in eV", "methods_and_checks": ["Single points in PySCF, in a triple-zeta basis with diffuse functions (quadruple zeta for CCSD(T)), on ωB97X-D3(BJ) structures, with a shared spin–orbit shift and, unless the value is vertical, zero-point energy. A member may never have been made. Each ion has the lowest form that any start reached. Other isomers weren't searched for, and may lie lower. The check that follows covers only the members that are marked as within it. On 23 measured adiabatic ionisation energies of transition metals' compounds (small oxides, carbonyls, Cp compounds and three monofluorides), ωB97M-V is off by a mean of 0.22 eV (2.9%), which passes the limit of 5% that was set beforehand, as do its trends."], "members": [{"member": "TaH2 (X = H)", "note": "The doublet of TaH2 lies too close to its quartet to be sure of its spin.", "ωB97M-V": 7.34, "PBE0-D3(BJ)": 7.46, "r²SCAN-D4": 7.48, "B2GP-PLYP-D3(BJ)": 7.3, "CCSD(T)": 7.35}, {"member": "TaMe2 (X = Me)", "note": "In the reference determinant of CCSD(T), TaMe2 is a mixture of spins (⟨S²⟩ is 1.10, against 0.75 for a pure doublet), which makes CCSD(T) and B2GP-PLYP-D3(BJ) less sure.", "ωB97M-V": 6.65, "PBE0-D3(BJ)": 6.46, "r²SCAN-D4": 6.51, "B2GP-PLYP-D3(BJ)": 6.52, "CCSD(T)": 6.67}, {"member": "TaF2 (X = F)", "note": "The methods disagree on the spin of TaF2: the doublet is lower in ωB97M-V, by up to 0.05 eV. The relaxed TaF2 is taken as the quartet in every method.", "ωB97M-V": 7.99, "PBE0-D3(BJ)": 8.1, "r²SCAN-D4": 8.02, "B2GP-PLYP-D3(BJ)": 8.04, "CCSD(T)": 8.11}, {"member": "TaCl2 (X = Cl)", "note": "The methods disagree on the spin of TaCl2: the doublet is lower in ωB97M-V, by up to 0.03 eV. The relaxed TaCl2 is taken as the quartet in every method.", "ωB97M-V": 7.72, "PBE0-D3(BJ)": 7.76, "r²SCAN-D4": 7.7, "B2GP-PLYP-D3(BJ)": 7.7, "CCSD(T)": 7.82}, {"member": "TaBr2 (X = Br)", "note": "The doublet of TaBr2 lies too close to its quartet to be sure of its spin.", "ωB97M-V": 7.58, "PBE0-D3(BJ)": 7.58, "r²SCAN-D4": 7.52, "B2GP-PLYP-D3(BJ)": 7.5, "CCSD(T)": 7.66}, {"member": "TaI2 (X = I)", "note": "The doublet of TaI2 lies too close to its quartet to be sure of its spin.", "ωB97M-V": 7.39, "PBE0-D3(BJ)": 7.33, "r²SCAN-D4": 7.27, "B2GP-PLYP-D3(BJ)": 7.2, "CCSD(T)": 7.37}, {"member": "Ta(NH2)2 (X = NH2, amido)", "note": "The singlet of Ta(NH2)2⁺ lies too close to its triplet to be sure of its spin.", "ωB97M-V": 6.5, "PBE0-D3(BJ)": 6.23, "r²SCAN-D4": 6.21, "B2GP-PLYP-D3(BJ)": 6.39, "CCSD(T)": 6.52}, {"member": "Ta(NMe2)2 (X = NMe2, dimethylamido)", "note": "The methods disagree on the spin of Ta(NMe2)2⁺: the triplet is lower in PBE0-D3(BJ) and r²SCAN-D4, by up to 0.04 eV. The relaxed Ta(NMe2)2⁺ is taken as the singlet in every method. In ωB97M-V, Ta(NMe2)2⁺ is a mixture of spins (⟨S²⟩ is 0.69, against 0.00 for a pure singlet), and no energy is corrected for that.", "ωB97M-V": 5.77, "PBE0-D3(BJ)": 5.59, "r²SCAN-D4": 5.45, "B2GP-PLYP-D3(BJ)": 5.71, "CCSD(T)": 5.81}, {"member": "Ta(NEtMe)2 (X = NEtMe, ethylmethylamido)", "note": "Ta(NEtMe)2⁺ has 2 new Ta–C contacts at a bonding distance (2.67 Å). So this value isn't comparable with an intact ion's. The singlet of Ta(NEtMe)2⁺ lies too close to its triplet to be sure of its spin.", "ωB97M-V": 5.57, "PBE0-D3(BJ)": 5.33, "r²SCAN-D4": 5.33, "B2GP-PLYP-D3(BJ)": 5.47}, {"member": "Ta(NEt2)2 (X = NEt2, diethylamido)", "note": "Ta(NEt2)2⁺ has 2 new Ta–C contacts at a bonding distance (2.65 Å). So this value isn't comparable with an intact ion's. The triplet of Ta(NEt2)2⁺ lies too close to its singlet to be sure of its spin. In ωB97M-V, Ta(NEt2)2⁺ is a mixture of spins (⟨S²⟩ is 0.76, against 0.00 for a pure singlet), and no energy is corrected for that.", "ωB97M-V": 5.51, "PBE0-D3(BJ)": 5.38, "r²SCAN-D4": 5.4, "B2GP-PLYP-D3(BJ)": 5.49}, {"member": "Ta(OH)2 (X = OH, hydroxo)", "note": "The methods disagree on the spin of Ta(OH)2: the quartet is lower in PBE0-D3(BJ), by up to 0.06 eV. The relaxed Ta(OH)2 is taken as the doublet in every method. In the reference determinant of B2GP-PLYP-D3(BJ), Ta(OH)2 is a mixture of spins (⟨S²⟩ is 1.27, against 0.75 for a pure doublet), which makes B2GP-PLYP-D3(BJ) less sure. Its own record has more doubts.", "ωB97M-V": 7.09, "PBE0-D3(BJ)": 6.86, "r²SCAN-D4": 6.88, "B2GP-PLYP-D3(BJ)": 6.93, "CCSD(T)": 7.08}, {"member": "Ta(OMe)2 (X = OMe, methoxo)", "note": "The methods disagree on the spin of Ta(OMe)2: the quartet is lower in PBE0-D3(BJ), by up to 0.07 eV. The relaxed Ta(OMe)2 is taken as the doublet in every method. The methods disagree on the spin of Ta(OMe)2⁺: the singlet is lower in ωB97M-V, by up to 0.07 eV. The relaxed Ta(OMe)2⁺ is taken as the triplet in every method.", "ωB97M-V": 6.71, "PBE0-D3(BJ)": 6.39, "r²SCAN-D4": 6.44, "B2GP-PLYP-D3(BJ)": 6.56, "CCSD(T)": 6.67}, {"member": "Ta(OEt)2 (X = OEt, ethoxo)", "note": "The methods disagree on the spin of Ta(OEt)2: the quartet is lower in PBE0-D3(BJ), by up to 0.06 eV. The relaxed Ta(OEt)2 is taken as the doublet in every method. The triplet of Ta(OEt)2⁺ lies too close to its singlet to be sure of its spin. Its own record has more doubts.", "ωB97M-V": 6.52, "PBE0-D3(BJ)": 6.3, "r²SCAN-D4": 6.34, "B2GP-PLYP-D3(BJ)": 6.45, "CCSD(T)": 6.55}, {"member": "Ta(SH)2 (X = SH, sulfanyl)", "note": "Ta(SH)2⁺ has 1 stretched or broken S–H bond (2.84 Å) and 1 new Ta–H contact at a bonding distance (1.73 Å). So this value isn't comparable with an intact ion's. The methods disagree on the spin of Ta(SH)2: the quartet is lower in PBE0-D3(BJ), by up to 0.07 eV. The relaxed Ta(SH)2 is taken as the doublet in every method. ωB97M-V is 0.37 eV from CCSD(T) for this value, so the main value is unsure. Its own record has more doubts.", "ωB97M-V": 6.45, "PBE0-D3(BJ)": 6.17, "r²SCAN-D4": 6.11, "B2GP-PLYP-D3(BJ)": 5.84, "CCSD(T)": 6.08}], "agreement": {"margin": 0.05, "all methods": {"on_each_member's_sign": {"agree": 14, "disagree": 0}, "on_each_pair's_order": {"agree": 84, "disagree": 2, "too_close_to_tell": 5}}, "PBE0-D3(BJ) against ωB97M-V": {"on_each_member's_sign": {"agree": 14, "disagree": 0}, "on_each_pair's_order": {"agree": 86, "disagree": 1, "too_close_to_tell": 4}, "mean_difference": -0.132, "mean_absolute_difference_as_percent_of_the_mean_size": 2.5, "mean_absolute_difference_in_changes_between_members_as_percent_of_their_mean_size": 18.4}, "r²SCAN-D4 against ωB97M-V": {"on_each_member's_sign": {"agree": 14, "disagree": 0}, "on_each_pair's_order": {"agree": 84, "disagree": 2, "too_close_to_tell": 5}, "mean_difference": -0.152, "mean_absolute_difference_as_percent_of_the_mean_size": 2.6, "mean_absolute_difference_in_changes_between_members_as_percent_of_their_mean_size": 17.6}, "B2GP-PLYP-D3(BJ) against ωB97M-V": {"on_each_member's_sign": {"agree": 14, "disagree": 0}, "on_each_pair's_order": {"agree": 86, "disagree": 0, "too_close_to_tell": 5}, "mean_difference": -0.121, "mean_absolute_difference_as_percent_of_the_mean_size": 1.9, "mean_absolute_difference_in_changes_between_members_as_percent_of_their_mean_size": 15.3}, "CCSD(T) against ωB97M-V": {"on_each_member's_sign": {"agree": 12, "disagree": 0}, "on_each_pair's_order": {"agree": 62, "disagree": 0, "too_close_to_tell": 4}, "mean_difference": -0.00167, "mean_absolute_difference_as_percent_of_the_mean_size": 1.0, "mean_absolute_difference_in_changes_between_members_as_percent_of_their_mean_size": 15.3}}}, {"quantity": "the adiabatic electron affinity, in eV", "methods_and_checks": ["Single points in PySCF, in a triple-zeta basis with diffuse functions (quadruple zeta for CCSD(T)), on ωB97X-D3(BJ) structures, with a shared spin–orbit shift and, unless the value is vertical, zero-point energy. A member may never have been made. Each ion has the lowest form that any start reached. Other isomers weren't searched for, and may lie lower. The check that follows covers only the members that are marked as within it. On 36 measured adiabatic electron affinities of transition metals' compounds (mostly oxides and carbonyls, with only two halides), ωB97M-V is off by a mean of 0.20 eV (9.8%), which passes the limit of 12% that was set beforehand, as do its trends."], "members": [{"member": "TaH2 (X = H)", "note": "The methods disagree on the spin of TaH2⁻: the quintet is lower in PBE0-D3(BJ) and r²SCAN-D4, by up to 0.20 eV. The relaxed TaH2⁻ is taken as the triplet in every method. In r²SCAN-D4 the vertical affinity is above the adiabatic one, by up to 0.13 eV in electronic energy, which a method's own lowest structures and states couldn't give. These are single points on ωB97X-D3(BJ)'s, so at least one of the two values is poor there. Its own record has more doubts.", "ωB97M-V": 0.91, "PBE0-D3(BJ)": 0.79, "r²SCAN-D4": 0.77, "B2GP-PLYP-D3(BJ)": 0.82, "CCSD(T)": 1.06}, {"member": "TaMe2 (X = Me)", "note": "The methods disagree on the spin of TaMe2⁻: the singlet is lower in r²SCAN-D4, by up to 0.03 eV. The relaxed TaMe2⁻ is taken as the triplet in every method. In the reference determinant of CCSD(T), TaMe2 is a mixture of spins (⟨S²⟩ is 1.10, against 0.75 for a pure doublet), which makes CCSD(T) and B2GP-PLYP-D3(BJ) less sure. Its own record has more doubts.", "ωB97M-V": 0.46, "PBE0-D3(BJ)": 0.44, "r²SCAN-D4": 0.29, "B2GP-PLYP-D3(BJ)": 0.44, "CCSD(T)": 0.63}, {"member": "TaF2 (X = F)", "note": "The methods disagree on the spin of TaF2: the doublet is lower in ωB97M-V, by up to 0.05 eV. The relaxed TaF2 is taken as the quartet in every method. The methods disagree on the spin of TaF2⁻: the singlet is lower in r²SCAN-D4, by up to 0.10 eV. The relaxed TaF2⁻ is taken as the triplet in every method.", "ωB97M-V": 1.52, "PBE0-D3(BJ)": 1.21, "r²SCAN-D4": 1.07, "B2GP-PLYP-D3(BJ)": 1.39, "CCSD(T)": 1.46}, {"member": "TaCl2 (X = Cl)", "note": "The methods disagree on the spin of TaCl2: the doublet is lower in ωB97M-V, by up to 0.03 eV. The relaxed TaCl2 is taken as the quartet in every method. The methods disagree on the spin of TaCl2⁻: the singlet is lower in r²SCAN-D4, by up to 0.10 eV. The relaxed TaCl2⁻ is taken as the triplet in every method.", "ωB97M-V": 1.7, "PBE0-D3(BJ)": 1.34, "r²SCAN-D4": 1.2, "B2GP-PLYP-D3(BJ)": 1.56, "CCSD(T)": 1.62}, {"member": "TaBr2 (X = Br)", "note": "The methods disagree on the spin of TaBr2⁻: the singlet is lower in r²SCAN-D4, by up to 0.07 eV. The relaxed TaBr2⁻ is taken as the triplet in every method. The doublet of TaBr2 lies too close to its quartet to be sure of its spin.", "ωB97M-V": 1.89, "PBE0-D3(BJ)": 1.52, "r²SCAN-D4": 1.39, "B2GP-PLYP-D3(BJ)": 1.73, "CCSD(T)": 1.78}, {"member": "TaI2 (X = I)", "note": "The methods disagree on the spin of TaI2⁻: the quintet is lower in PBE0-D3(BJ) and r²SCAN-D4, by up to 0.16 eV. The relaxed TaI2⁻ is taken as the triplet in every method. The doublet of TaI2 lies too close to its quartet to be sure of its spin.", "ωB97M-V": 2.05, "PBE0-D3(BJ)": 1.65, "r²SCAN-D4": 1.54, "B2GP-PLYP-D3(BJ)": 1.84, "CCSD(T)": 1.88}, {"member": "Ta(NH2)2 (X = NH2, amido)", "note": "In the reference determinant of B2GP-PLYP-D3(BJ), Ta(NH2)2⁻ is a mixture of spins (⟨S²⟩ is 2.30, against 2.00 for a pure triplet), which makes B2GP-PLYP-D3(BJ) less sure.", "ωB97M-V": 0.22, "PBE0-D3(BJ)": 0.26, "r²SCAN-D4": 0.16, "B2GP-PLYP-D3(BJ)": 0.16, "CCSD(T)": 0.33}, {"member": "Ta(NMe2)2 (X = NMe2, dimethylamido)", "note": "In the reference determinant of B2GP-PLYP-D3(BJ), Ta(NMe2)2⁻ is a mixture of spins (⟨S²⟩ is 2.29, against 2.00 for a pure triplet), which makes B2GP-PLYP-D3(BJ) less sure.", "ωB97M-V": 0.1, "PBE0-D3(BJ)": 0.13, "r²SCAN-D4": 0.16, "B2GP-PLYP-D3(BJ)": -0.05, "CCSD(T)": 0.13}, {"member": "Ta(NEtMe)2 (X = NEtMe, ethylmethylamido)", "note": "The methods disagree on the spin of Ta(NEtMe)2⁻: the singlet is lower in r²SCAN-D4, by up to 0.02 eV. The relaxed Ta(NEtMe)2⁻ is taken as the triplet in every method. In the reference determinant of B2GP-PLYP-D3(BJ), Ta(NEtMe)2⁻ is a mixture of spins (⟨S²⟩ is 2.36, against 2.00 for a pure triplet), which makes B2GP-PLYP-D3(BJ) less sure.", "ωB97M-V": 0.08, "PBE0-D3(BJ)": 0.09, "r²SCAN-D4": 0.03, "B2GP-PLYP-D3(BJ)": -0.11}, {"member": "Ta(NEt2)2 (X = NEt2, diethylamido)", "note": "The methods disagree on the spin of Ta(NEt2)2⁻: the singlet is lower in r²SCAN-D4, by up to 0.03 eV. The relaxed Ta(NEt2)2⁻ is taken as the triplet in every method. In the reference determinant of B2GP-PLYP-D3(BJ), Ta(NEt2)2⁻ is a mixture of spins (⟨S²⟩ is 2.40, against 2.00 for a pure triplet), which makes B2GP-PLYP-D3(BJ) less sure.", "ωB97M-V": 0.09, "PBE0-D3(BJ)": 0.11, "r²SCAN-D4": 0.04, "B2GP-PLYP-D3(BJ)": -0.11}, {"member": "Ta(OH)2 (X = OH, hydroxo)", "note": "The methods disagree on the spin of Ta(OH)2: the quartet is lower in PBE0-D3(BJ), by up to 0.06 eV. The relaxed Ta(OH)2 is taken as the doublet in every method. In the reference determinant of B2GP-PLYP-D3(BJ), Ta(OH)2 is a mixture of spins (⟨S²⟩ is 1.27, against 0.75 for a pure doublet), which makes B2GP-PLYP-D3(BJ) less sure. Its own record has more doubts.", "ωB97M-V": 0.37, "PBE0-D3(BJ)": 0.44, "r²SCAN-D4": 0.28, "B2GP-PLYP-D3(BJ)": 0.38, "CCSD(T)": 0.48}, {"member": "Ta(OMe)2 (X = OMe, methoxo)", "note": "The methods disagree on the spin of Ta(OMe)2: the quartet is lower in PBE0-D3(BJ), by up to 0.07 eV. The relaxed Ta(OMe)2 is taken as the doublet in every method. The methods disagree on the spin of Ta(OMe)2⁻: the singlet is lower in r²SCAN-D4, by up to 0.06 eV. The relaxed Ta(OMe)2⁻ is taken as the triplet in every method. Its own record has more doubts.", "ωB97M-V": 0.29, "PBE0-D3(BJ)": 0.42, "r²SCAN-D4": 0.21, "B2GP-PLYP-D3(BJ)": 0.22, "CCSD(T)": 0.36}, {"member": "Ta(OEt)2 (X = OEt, ethoxo)", "note": "The methods disagree on the spin of Ta(OEt)2: the quartet is lower in PBE0-D3(BJ), by up to 0.06 eV. The relaxed Ta(OEt)2 is taken as the doublet in every method. The methods disagree on the spin of Ta(OEt)2⁻: the singlet is lower in r²SCAN-D4, by up to 0.07 eV. The relaxed Ta(OEt)2⁻ is taken as the triplet in every method. Its own record has more doubts.", "ωB97M-V": 0.29, "PBE0-D3(BJ)": 0.41, "r²SCAN-D4": 0.2, "B2GP-PLYP-D3(BJ)": 0.22, "CCSD(T)": 0.37}, {"member": "Ta(SH)2 (X = SH, sulfanyl)", "note": "The methods disagree on the spin of Ta(SH)2: the quartet is lower in PBE0-D3(BJ), by up to 0.07 eV. The relaxed Ta(SH)2 is taken as the doublet in every method. The methods disagree on the spin of Ta(SH)2⁻: the singlet is lower in r²SCAN-D4, by up to 0.09 eV. The relaxed Ta(SH)2⁻ is taken as the triplet in every method. Its own record has more doubts.", "ωB97M-V": 1.3, "PBE0-D3(BJ)": 1.26, "r²SCAN-D4": 1.1, "B2GP-PLYP-D3(BJ)": 1.32, "CCSD(T)": 1.37}], "agreement": {"margin": 0.05, "all methods": {"on_each_member's_sign": {"agree": 11, "disagree": 2, "too_close_to_tell": 1}, "on_each_pair's_order": {"agree": 76, "disagree": 0, "too_close_to_tell": 15}}, "PBE0-D3(BJ) against ωB97M-V": {"on_each_member's_sign": {"agree": 14, "disagree": 0}, "on_each_pair's_order": {"agree": 81, "disagree": 0, "too_close_to_tell": 10}, "mean_difference": -0.0857, "mean_absolute_difference_as_percent_of_the_mean_size": 18.1, "mean_absolute_difference_in_changes_between_members_as_percent_of_their_mean_size": 25.8}, "r²SCAN-D4 against ωB97M-V": {"on_each_member's_sign": {"agree": 12, "disagree": 0, "too_close_to_tell": 2}, "on_each_pair's_order": {"agree": 80, "disagree": 0, "too_close_to_tell": 11}, "mean_difference": -0.202, "mean_absolute_difference_as_percent_of_the_mean_size": 26.2, "mean_absolute_difference_in_changes_between_members_as_percent_of_their_mean_size": 26.4}, "B2GP-PLYP-D3(BJ) against ωB97M-V": {"on_each_member's_sign": {"agree": 11, "disagree": 2, "too_close_to_tell": 1}, "on_each_pair's_order": {"agree": 87, "disagree": 0, "too_close_to_tell": 4}, "mean_difference": -0.104, "mean_absolute_difference_as_percent_of_the_mean_size": 13.5, "mean_absolute_difference_in_changes_between_members_as_percent_of_their_mean_size": 10.8}, "CCSD(T) against ωB97M-V": {"on_each_member's_sign": {"agree": 12, "disagree": 0}, "on_each_pair's_order": {"agree": 63, "disagree": 0, "too_close_to_tell": 3}, "mean_difference": 0.0308, "mean_absolute_difference_as_percent_of_the_mean_size": 10.9, "mean_absolute_difference_in_changes_between_members_as_percent_of_their_mean_size": 15.1}}}, {"quantity": "the peak of the total cross section for ionisation by electrons, in Å²", "methods_and_checks": ["The binary-encounter-Bethe (BEB) model, on PySCF's Hartree–Fock orbitals with its threshold moved to DFT's ionisation energy, or on G₀W₀'s levels from ωB97X-D3(BJ). Both have core potentials beyond Ne. On 1 measured peak cross section of a transition metal's compound, BEB on Hartree–Fock's levels is off by 0.30 Å² (2.0%), but that is too few to judge."], "members": [{"member": "TaH2 (X = H)", "note": "The doublet of TaH2 lies too close to its quartet to be sure of its spin.", "BEB on Hartree–Fock's levels": 7.24, "BEB on G₀W₀'s levels": 7.98}, {"member": "TaMe2 (X = Me)", "note": "In the reference determinant of CCSD(T), TaMe2 is a mixture of spins (⟨S²⟩ is 1.10, against 0.75 for a pure doublet), which makes CCSD(T) and B2GP-PLYP-D3(BJ) less sure.", "BEB on Hartree–Fock's levels": 12.3, "BEB on G₀W₀'s levels": 14.0}, {"member": "TaF2 (X = F)", "note": "The methods disagree on the spin of TaF2: the doublet is lower in ωB97M-V, by up to 0.05 eV. The relaxed TaF2 is taken as the quartet in every method.", "BEB on Hartree–Fock's levels": 6.74, "BEB on G₀W₀'s levels": 7.66}, {"member": "TaCl2 (X = Cl)", "note": "The methods disagree on the spin of TaCl2: the doublet is lower in ωB97M-V, by up to 0.03 eV. The relaxed TaCl2 is taken as the quartet in every method.", "BEB on Hartree–Fock's levels": 11.5, "BEB on G₀W₀'s levels": 12.5}, {"member": "TaBr2 (X = Br)", "note": "The doublet of TaBr2 lies too close to its quartet to be sure of its spin.", "BEB on Hartree–Fock's levels": 13.3, "BEB on G₀W₀'s levels": 14.4}, {"member": "TaI2 (X = I)", "note": "The doublet of TaI2 lies too close to its quartet to be sure of its spin.", "BEB on Hartree–Fock's levels": 16.0, "BEB on G₀W₀'s levels": 17.2}, {"member": "Ta(NH2)2 (X = NH2, amido)", "BEB on Hartree–Fock's levels": 11.0, "BEB on G₀W₀'s levels": 12.9}, {"member": "Ta(NMe2)2 (X = NMe2, dimethylamido)", "BEB on Hartree–Fock's levels": 21.4, "BEB on G₀W₀'s levels": 25.1}, {"member": "Ta(NEtMe)2 (X = NEtMe, ethylmethylamido)", "BEB on Hartree–Fock's levels": 26.4, "BEB on G₀W₀'s levels": 31.0}, {"member": "Ta(NEt2)2 (X = NEt2, diethylamido)", "BEB on Hartree–Fock's levels": 31.5, "BEB on G₀W₀'s levels": 36.9}, {"member": "Ta(OH)2 (X = OH, hydroxo)", "note": "The methods disagree on the spin of Ta(OH)2: the quartet is lower in PBE0-D3(BJ), by up to 0.06 eV. The relaxed Ta(OH)2 is taken as the doublet in every method. In the reference determinant of B2GP-PLYP-D3(BJ), Ta(OH)2 is a mixture of spins (⟨S²⟩ is 1.27, against 0.75 for a pure doublet), which makes B2GP-PLYP-D3(BJ) less sure.", "BEB on Hartree–Fock's levels": 8.96, "BEB on G₀W₀'s levels": 10.5}, {"member": "Ta(OMe)2 (X = OMe, methoxo)", "note": "The methods disagree on the spin of Ta(OMe)2: the quartet is lower in PBE0-D3(BJ), by up to 0.07 eV. The relaxed Ta(OMe)2 is taken as the doublet in every method.", "BEB on Hartree–Fock's levels": 13.8, "BEB on G₀W₀'s levels": 16.2}, {"member": "Ta(OEt)2 (X = OEt, ethoxo)", "note": "The methods disagree on the spin of Ta(OEt)2: the quartet is lower in PBE0-D3(BJ), by up to 0.06 eV. The relaxed Ta(OEt)2 is taken as the doublet in every method.", "BEB on Hartree–Fock's levels": 18.8, "BEB on G₀W₀'s levels": 21.8}, {"member": "Ta(SH)2 (X = SH, sulfanyl)", "note": "The methods disagree on the spin of Ta(SH)2: the quartet is lower in PBE0-D3(BJ), by up to 0.07 eV. The relaxed Ta(SH)2 is taken as the doublet in every method. In the reference determinant of B2GP-PLYP-D3(BJ), Ta(SH)2 is a mixture of spins (⟨S²⟩ is 1.29, against 0.75 for a pure doublet), which makes B2GP-PLYP-D3(BJ) less sure.", "BEB on Hartree–Fock's levels": 13.3, "BEB on G₀W₀'s levels": 15.0}], "agreement": {"BEB on G₀W₀'s levels against BEB on Hartree–Fock's levels": {"on_each_member's_sign": {"agree": 14, "disagree": 0}, "on_each_pair's_order": {"agree": 89, "disagree": 1, "too_close_to_tell": 1}, "mean_difference": 2.21, "mean_absolute_difference_as_percent_of_the_mean_size": 14.6, "mean_absolute_difference_in_changes_between_members_as_percent_of_their_mean_size": 20.1}}}, {"quantity": "the mean static electronic polarisability, in Å³", "methods_and_checks": ["ωB97M-V without its VV10 term, in PySCF, with all electrons in x2c-TZVPPall and diffuse functions. The polarisability is the electronic part alone, from the dipole in small static fields. The check that follows covers only the members that are marked as within it. On 16 measured polarisabilities (of hydrides, halides, three metallocenes and OsO4), ωB97M-V is off by a mean of 0.31 Å³ (3.6%), which passes the limit of 6% that was set beforehand, as do its trends."], "members": [{"member": "TaH2 (X = H)", "note": "The doublet of TaH2 lies too close to its quartet to be sure of its spin.", "ωB97M-V": 9.47}, {"member": "TaMe2 (X = Me)", "note": "In the reference determinant of CCSD(T), TaMe2 is a mixture of spins (⟨S²⟩ is 1.10, against 0.75 for a pure doublet), which makes CCSD(T) and B2GP-PLYP-D3(BJ) less sure.", "ωB97M-V": 14.1}, {"member": "TaF2 (X = F)", "note": "The methods disagree on the spin of TaF2: the doublet is lower in ωB97M-V, by up to 0.05 eV. The relaxed TaF2 is taken as the quartet in every method.", "ωB97M-V": 7.6}, {"member": "TaCl2 (X = Cl)", "note": "The methods disagree on the spin of TaCl2: the doublet is lower in ωB97M-V, by up to 0.03 eV. The relaxed TaCl2 is taken as the quartet in every method.", "ωB97M-V": 11.2}, {"member": "TaBr2 (X = Br)", "note": "The doublet of TaBr2 lies too close to its quartet to be sure of its spin.", "ωB97M-V": 13.4}, {"member": "TaI2 (X = I)", "note": "The doublet of TaI2 lies too close to its quartet to be sure of its spin.", "ωB97M-V": 17.4}, {"member": "Ta(NH2)2 (X = NH2, amido)", "ωB97M-V": 13.3}, {"member": "Ta(NMe2)2 (X = NMe2, dimethylamido)", "ωB97M-V": 21.1}, {"member": "Ta(NEtMe)2 (X = NEtMe, ethylmethylamido)", "ωB97M-V": 24.5}, {"member": "Ta(NEt2)2 (X = NEt2, diethylamido)", "ωB97M-V": 28.0}, {"member": "Ta(OH)2 (X = OH, hydroxo)", "note": "The methods disagree on the spin of Ta(OH)2: the quartet is lower in PBE0-D3(BJ), by up to 0.06 eV. The relaxed Ta(OH)2 is taken as the doublet in every method. In the reference determinant of B2GP-PLYP-D3(BJ), Ta(OH)2 is a mixture of spins (⟨S²⟩ is 1.27, against 0.75 for a pure doublet), which makes B2GP-PLYP-D3(BJ) less sure.", "ωB97M-V": 10.2}, {"member": "Ta(OMe)2 (X = OMe, methoxo)", "note": "The methods disagree on the spin of Ta(OMe)2: the quartet is lower in PBE0-D3(BJ), by up to 0.07 eV. The relaxed Ta(OMe)2 is taken as the doublet in every method.", "ωB97M-V": 14.9}, {"member": "Ta(OEt)2 (X = OEt, ethoxo)", "note": "The methods disagree on the spin of Ta(OEt)2: the quartet is lower in PBE0-D3(BJ), by up to 0.06 eV. The relaxed Ta(OEt)2 is taken as the doublet in every method.", "ωB97M-V": 18.5}, {"member": "Ta(SH)2 (X = SH, sulfanyl)", "note": "The methods disagree on the spin of Ta(SH)2: the quartet is lower in PBE0-D3(BJ), by up to 0.07 eV. The relaxed Ta(SH)2 is taken as the doublet in every method. In the reference determinant of B2GP-PLYP-D3(BJ), Ta(SH)2 is a mixture of spins (⟨S²⟩ is 1.29, against 0.75 for a pure doublet), which makes B2GP-PLYP-D3(BJ) less sure.", "ωB97M-V": 14.9}]}]}